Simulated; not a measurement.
{"formula": "Li3BiMg2O6", "space_group": "C2/m", "property": "refractive index and optical absorption", "method": {"name": "r²SCAN by independent particles, moved to HSE06's gap, without excitons, local fields, phonons or spin–orbit coupling", "program": "dft", "known_error": "In our tests on 54 crystals with direct gaps over 1.2 eV, it missed the refractive index measured below the gap by 3% on average, while Abbe numbers were about a quarter too high, and absorption near the edge was often only half the measured."}, "notes": ["If p, d or f levels of Bi form a band edge, spin–orbit coupling mixes them, which can shrink the spread between polarisations.", "The onsets share the error of HSE06's gap. In our tests on 150 semiconductors to which it gave 1 to 4 eV, HSE06 missed the measured gap by 0.3 eV on average, and was up to about 1 eV too narrow in ionic ones.", "The remaining notes are on the crystal's structure and ground state.", "The gap in r²SCAN is typically 20 to 30% too narrow, by our tests."], "values": {"refractive_index_at_long_wavelengths": 1.89, "electronic_permittivity": 3.57, "refractive_index_at_589_nm": 1.94, "refractive_index_at_589_nm_by_polarisation": {"nearly perpendicular to the ab plane": 1.89, "along b": 1.96, "at 5° from a": 1.96}, "birefringence_at_long_wavelengths": 0.06, "birefringence_at_589_nm": 0.065, "abbe_number": 24, "onset_of_direct_absorption_at_1_per_μm_eV": 3.95, "onset_above_band_gap_eV": 0.22, "onset_of_direct_absorption_at_10_per_μm_eV": 4.25, "direct_absorption_at_589_nm_per_μm": 0, "efficiency_of_an_ideal_solar_cell_0.5_μm_thick_by_direct_absorption_percent": 0.0}, "structure": {"cell": {"a": 5.286, "b": 9.17, "c": 5.218, "beta": 109.47}, "sites": [["Li", "2a", 0, 0, 0], ["Li", "4g", 0, 0.3242, 0], ["Bi", "2d", 0, 0.5, 0.5], ["Mg", "4h", 0, 0.1664, 0.5], ["O", "4i", 0.2444, 0, 0.7321], ["O", "8j", 0.2433, 0.3336, 0.7347]], "relaxed_in": "r²SCAN", "starting_structure": "a calculated one from the Open Quantum Materials Database"}, "ground_state": {"method": "r²SCAN", "program": "dft", "energy_above_hull_meV_per_atom": 0, "magnetic_order": "none"}, "notes_on_the_results": {"notes": ["Every transition is moved up by 1.03 eV, which makes the least direct gap 3.92 eV, as in HSE06. The band gap in HSE06 is 3.73 eV, and without phonons nothing is absorbed between the two.", "The transition across r²SCAN's least direct gap, at Γ, is allowed: its Kane energy 2|p|²/m is 1.06 eV, as a mean over polarisations.", "Some polarisation reaches 1 per μm at 3.92 eV, and at 4.11 eV all of them do, a spread of 0.19 eV. The first polarisation lies nearly perpendicular to the ab plane and the last at 4° from a, 89° apart.", "Up to 11 eV, the mean ε₂, smoothed by 0.1 eV, has 5 peaks, of which the lowest in energy and the most prominent are 2.8 at 4.9 eV, 2.7 at 6.0 eV, 3.7 at 8.2 eV and 4.8 at 9.7 eV."]}, "run_times": {"this_property": ["HSE06 single point with band energies (12 atoms, 100 k-points, bands at 5 k-points): 13 s on 16 vCPUs (Intel Xeon).", "r²SCAN single point with independent-particle optics (12 atoms, 135 k-points, 70 bands, k·p interpolation between the k-points): 49 s on 4 vCPUs (Intel Xeon).", "r²SCAN single point with independent-particle optics (12 atoms, 135 k-points, 1 k-point for the optics, 18 empty bands): 12 s on 4 vCPUs (Intel Xeon).", "Together these used 7.5 vCPU-minutes."]}}